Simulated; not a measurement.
{"formula": "Sc2TeSe", "space_group": "P-6m2", "property": "electric field gradients and quadrupole couplings", "method": {"name": "r²SCAN", "program": "dft", "known_error": "In our tests on 74 crystals, 83 quadrupole couplings of various elements lay typically 10% from the measured ones, and within 25% four times in five, though small ones can be far off."}, "notes": ["The gradients are for atoms at rest. Vzz is the tensor's principal value of largest size. A coupling is the size of eQVzz/h, for the isotope's tabulated quadrupole moment Q (Stone, IAEA, INDC(NDS)-0833, 2021).", "Spin–orbit coupling is left out, which can move the gradients at and beside Te. In our tests it moved some heavy elements' by next to nothing, and Bi's in Bi₂Se₃ by over half."], "caution": "Some of these results are doubtful; see the notes after them.", "structure": {"cell": {"a": 3.957, "c": 6.813}, "sites": [["Sc", "2g", 0, 0, 0.2673], ["Te", "1c", "1/3", "2/3", 0], ["Se", "1f", "2/3", "1/3", 0.5]], "relaxed_in": "r²SCAN", "starting_structure": "a calculated one from the Open Quantum Materials Database"}, "values": {"sites": {"Sc": {"Vzz_1e21_V_per_m2": -2.88, "asymmetry": 0.0, "Vzz_axis": "along c", "isotope": "45Sc", "quadrupole_coupling_size_MHz": 15.3, "highest_NQR_line_MHz": 3.28}, "Te": {"Vzz_1e21_V_per_m2": 6.56, "asymmetry": 0.0}, "Se": {"Vzz_1e21_V_per_m2": 1.14, "asymmetry": 0.0}}}, "ground_state": {"method": "r²SCAN", "program": "dft", "energy_above_hull_meV_per_atom": 66, "magnetic_order": "none"}, "notes_on_the_results": {"notes": ["At Te and Se, a coarser mesh of k-points may change the gradient by up to a quarter, or by 0.04 × 10²¹ V/m² where it is small.", "The remaining notes are on the crystal's structure and ground state.", "The crystal lies 66 meV per atom above another structure of this formula, one built by analogy with a form of Sc₂CTe, in space group P6_3/mmc."]}, "run_times": {"this_property": ["r²SCAN single point with electric field gradients (4 atoms, 13,328 k-points): 19 s on 16 vCPUs (AMD EPYC).", "r²SCAN single point with electric field gradients (4 atoms, 5,292 k-points): 33 s on 4 vCPUs (AMD EPYC).", "Together these used 7.3 vCPU-minutes."]}}